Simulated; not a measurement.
{"formula": "C11H7Cl2NS", "space_group": "P2_1", "property": "Bader charges", "method": {"name": "r²SCAN+rVV10, with Bader's analysis of the density", "program": "our DFT code", "known_error": "In our tests on over 100 crystals, our DFT code's and VASP's mean charges of an element differed by 0.01 e in the median, and by about 0.3 e at most, in perchlorates, where our DFT code's match a calculation with all the electrons."}, "notes": ["Sites are numbered by element in the order of the structure's list, and are given only where an element's atoms differ by 0.05 e or more.", "A Bader charge is not an oxidation state: in a salt it's usually smaller, and in an alloy it also counts how the atoms share the space.", "Our own script averages the atoms' charges, and gives any maximum of the density on a bond between two like atoms of a non-metal or metalloid to those atoms.", "The remaining notes are on the crystal's structure and ground state.", "In a crystal of molecules, the gap in r²SCAN+rVV10 was typically 35 to 45% narrower than by G₀W₀ in our tests."], "structure": {"cell": {"a": 7.347, "b": 7.949, "c": 8.757, "beta": 94.29}, "sites": [["C", "2a", 0.0192, 0, 0.2876], ["C", "2a", 0.1214, 0.1171, 0.0562], ["C", "2a", 0.1417, 0.379, 0.4586], ["C", "2a", 0.1482, 0.5776, 0.7529], ["C", "2a", 0.1574, 0.0194, 0.1869], ["C", "2a", 0.1578, 0.468, 0.3231], ["C", "2a", 0.1689, 0.6678, 0.8881], ["C", "2a", 0.2853, 0.2792, 0.5203], ["C", "2a", 0.3207, 0.4603, 0.252], ["C", "2a", 0.4479, 0.2742, 0.4495], ["C", "2a", 0.4662, 0.366, 0.3163], ["H", "2a", 0.0455, 0.5438, 0.2743], ["H", "2a", 0.261, 0.5655, 0.6811], ["H", "2a", 0.2689, 0.2067, 0.623], ["H", "2a", 0.2989, 0.726, 0.9239], ["H", "2a", 0.3334, 0.5295, 0.1468], ["H", "2a", 0.4057, 0.8646, 0.7372], ["H", "2a", 0.4401, 0.6984, 0.5009], ["N", "2a", 0.0362, 0.6893, 0.9828], ["S", "2a", 0.0688, 0.8823, 0.4547], ["Cl", "2a", 0.2931, 0.1479, 0.9325], ["Cl", "2a", 0.3638, 0.9209, 0.2241]], "relaxed_in": "r²SCAN+rVV10", "starting_structure": "a measured one from the Crystallography Open Database"}, "values": {"mean_charges_e": {"C": 0.09, "H": 0.07, "N": -1.28, "S": 0.19, "Cl": -0.22}, "charges_of_unlike_sites_e": {"C1": -0.14, "C2": 0.78, "C3": -0.18, "C4": 0.0, "C5": 0.15, "C6": -0.02, "C7": 0.56, "C8": -0.02, "C9": -0.03, "C10": -0.02, "C11": -0.04}, "mean_basin_volumes_Å3": {"C": 10.2, "H": 6.3, "N": 16.2, "S": 24.1, "Cl": 29.0}}, "ground_state": {"method": "r²SCAN+rVV10", "program": "our DFT code", "energy_above_hull_meV_per_atom": 286, "magnetic_order": "none"}, "notes_on_the_results": {"notes": ["The remaining notes are on the crystal's structure and ground state.", "Its volume ends 7% smaller than in the measured structure from which it began. The calculation leaves out thermal and zero-point expansion."]}, "run_times": {"this_property": ["Our DFT code, r²SCAN+rVV10 single point with Bader charges (44 atoms, 80 k-points): 29 s on 16 vCPUs (AMD EPYC)."]}}